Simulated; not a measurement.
{"formula": "Hg2NiTeO6", "space_group": "R-3", "property": "band gap", "method": {"name": "HSE06, without phonons or spin–orbit coupling, but for the values that name the coupling", "program": "dft", "known_error": "In our tests on 44 magnetic insulators of 3d metals, HSE06 missed the measured gap, mostly an edge of absorption, by 0.7 eV on average, and was usually too wide."}, "notes": ["Whether the gap is direct is judged in the zone of the magnetic cell, which is twice as large as the crystal's primitive cell and folds its bands.", "That is with the moments along c, and is only an estimate, since a magnet's band edges may be other states in the two methods.", "The remaining notes are on the crystal's structure and ground state.", "r²SCAN+U can choose the wrong magnetic order, or give one to a crystal that really has none."], "values": {"band_gap_eV": 1.83, "gap_type": "direct", "least_direct_gap_eV": 1.83, "band_gap_with_spin_orbit_eV": 1.76, "sizes_of_the_largest_moments_within_atomic_spheres_μB": {"Ni": 1.74}}, "structure": {"cell": {"a": 5.495, "c": 13.645}, "sites": [["Hg", "6c", 0, 0, 0.25], ["Ni", "3a", 0, 0, 0], ["Te", "3b", 0, 0, 0.5], ["O", "18f", 0.0171, 0.4135, 0.2481]], "relaxed_in": "r²SCAN+U (U = 2.4 eV on Ni)", "starting_structure": "a calculated one from the Alexandria database"}, "ground_state": {"method": "r²SCAN+U", "program": "dft", "energy_above_hull_meV_per_atom": 39, "band_gap_eV": 0.83, "band_gap_with_spin_orbit_eV": 0.76, "magnetic_order": "antiferromagnetic"}, "notes_on_the_results": {"notes": ["The gap with spin–orbit coupling is HSE06's, less the 0.07 eV that the coupling takes from the gap in r²SCAN+U on this structure."]}, "run_times": {"this_property": ["HSE06 single point with band energies (20 atoms, 32 k-points, bands at 1 k-point, spin-polarised): 44 s on 16 vCPUs (AMD EPYC 9R45)."]}}